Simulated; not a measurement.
{"formula": "BeO", "space_group": "P6_3mc", "property": "the optical frequencies, with the atoms that move in each", "method": {"name": "lattice dynamics at Γ, starting from the crystal as relaxed in MS2", "program": "VASP 6.6.1", "run_in": "MS2", "as_run": ["VASP calculated the vibrations at Γ from displacements in MS2, for the relaxed crystal."], "in_general": "The harmonic frequencies at the zone centre of the primitive cell are calculated in the ground state's own method and magnetic order, for a metal or an insulator. They leave out the longitudinal shift, anharmonicity and the rest of the zone, so they can't show that a crystal is stable. Against 15 or more crystals' measurements, r²SCAN's and HSE06's highest frequency was typically 2 or 3% off, more if soft. Our DFT code gives the force constants, or VASP the forces on displaced atoms, from which our own scripts take them. The scripts impose the crystal's symmetry and the acoustic sum rule, and find the modes."}, "notes": ["VASP calculated the vibrations at Γ from displacements in MS2, for the relaxed crystal."], "structure": {"cell": {"a": 2.686, "c": 4.365}, "sites": [["Be", "2b", "1/3", "2/3", 0], ["O", "2b", "1/3", "2/3", 0.3776]], "relaxed_in": "MS2", "starting_structure": "a measured one from the Crystallography Open Database"}, "values": {"lowest_optical_vibration_at_Γ_in_cm⁻¹": 333, "highest_vibration_at_Γ_without_the_longitudinal_shift_in_cm⁻¹": 888}, "notes_on_the_results": {"notes": ["Optical vibrations at Γ in cm⁻¹, each with the element that has the largest share of its kinetic energy: 333 (×2, 67% O), 696 (×2, 67% Be), 696 (64% Be), 721 (94% O), 736 (×2, 64% Be), 888 (94% Be). In a polar crystal these are the transverse frequencies.", "Each element's frequency in cm⁻¹, if one of its atoms moved in every primitive cell, all in step, with the other atoms held, as a root mean square over sites and directions: Be 645 and O 511. That leaves out the forces between an atom and its own copies, the nearest 2.7 Å away, so an atom that moved alone could be far faster. The root mean square of all the frequencies at Γ, with the three acoustic ones as zero, is 582 cm⁻¹."]}, "run_times": {"this_calculation": ["VASP, MS2 forces in one displaced cell for Γ phonons, 4 runs (4 atoms, 486 k-points): 12 to 18 s each on 16 vCPUs, summing to 62 s."]}}